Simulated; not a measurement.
{"formula": "Mg3RhPt2In3", "space_group": "P-62m", "property": "relaxed structure and formation energy", "method": {"name": "r²SCAN", "program": "our DFT code", "known_error": "On alloys and other crystals with few anions or none in our tests, it missed measured formation enthalpies by 0.05 eV per atom and volumes by 1.5% on average. Its competing phases and elements may have used any of our builds. Put on one zero, their energies agreed within 0.13 meV per atom in nine of ten, but about one magnetic run in fifty ended in another state."}, "notes": ["A learned potential took the relaxation's first steps, and DFT finished it. No distortion of lower symmetry was looked for, except any that an order of spins or orbitals brings, so the crystal may be unstable against one.", "The values with spin–orbit coupling rest on a further run, with no atom moved. All the others leave it out. In our tests on six compounds, our DFT code and VASP differed by 0.01 eV per atom on average in the coupling's effect on the formation energy.", "The hull is built from a list of measured and predicted phases of these elements, in the same method. Most of those were relaxed by a learned potential and then loosely by DFT, which in a few left the potential's cell as it was.", "In our tests the cohesive energies of 22 transition metals missed by 0.4 eV per atom on average, and a compound carries its elements' errors in proportion.", "The states at the Fermi level are averaged over about 0.1 eV.", "The formation energy is relative to hcp Mg, fcc Rh, fcc Pt and tetragonal In.", "Our list of phases has no other structure of this formula, so none was compared."], "values": {"formation_energy_eV_per_atom": -0.589, "energy_above_hull_meV_per_atom": 55, "cohesive_energy_eV_per_atom": 3.83, "band_gap_eV": 0.0, "states_at_fermi_level_per_eV_per_atom": 0.36, "unenhanced_sommerfeld_coefficient_mJ_per_K2_per_mol_of_atoms": 0.85, "density_g_per_cm3": 9.03, "volume_Å3_per_atom": 18.6, "magnetic_order": "none", "formation_energy_with_spin_orbit_eV_per_atom": -0.569, "band_gap_with_spin_orbit_eV": 0.0, "states_at_fermi_level_with_spin_orbit_per_eV_per_atom": 0.38, "dimensions_of_bonding": 3, "is_polar": false, "nearest_neighbours_Å": {"Rh–In": 2.68, "Pt–In": 2.74, "Mg–Pt": 2.88}, "neighbours": {"Mg": "4 Pt at 2.88 Å, 1 Rh at 2.94 Å, 6 In (2 at 3.03 and 4 at 3.13 Å) and 2 Mg at 3.44 Å", "Rh": "6 In at 2.68 Å and 3 Mg at 2.94 Å", "Pt": "3 In at 2.74 Å and 6 Mg at 2.88 Å", "In": "2 Rh at 2.68 Å, 2 Pt at 2.74 Å and 6 Mg (2 at 3.03 and 4 at 3.13 Å)"}, "shortest_distances_of_other_pairs_Å": {"Rh–Rh": 3.44, "Pt–Pt": 3.44, "In–In": 3.44}, "lowest_mixture_of_other_formulas": [{"formula": "Mg7Pt4In5", "space_group": "P-6m2", "share_of_atoms": 0.569, "formation_energy_eV_per_atom": -0.631, "structure_is_from": "our own calculations"}, {"formula": "MgRh3In2", "space_group": "P-3m1", "share_of_atoms": 0.222, "formation_energy_eV_per_atom": -0.603, "structure_is_by_analogy": true}, {"formula": "MgPt3In5", "space_group": "C2/c", "share_of_atoms": 0.147, "formation_energy_eV_per_atom": -0.642, "structure_is_from": "Alexandria"}, {"formula": "MgPt", "space_group": "P4/mmm", "share_of_atoms": 0.062, "formation_energy_eV_per_atom": -0.912, "structure_is_by_analogy": true}], "energy_above_that_mixture_meV_per_atom": 55}, "structure": {"cell": {"a": 7.491, "c": 3.445}, "sites": [["Mg", "3f", 0.3921, 0, 0], ["Rh", "1a", 0, 0, 0], ["Pt", "2d", "1/3", "2/3", 0.5], ["In", "3g", 0.7252, 0, 0.5]], "relaxed_in": "r²SCAN", "before_relaxation": {"source": "a calculated one from the Alexandria database", "space_group": "P-62m", "cell": {"a": 7.697, "c": 3.292}, "sites": [["Mg", "3f", 0.387, 0, 0], ["Rh", "1a", 0, 0, 0], ["Pt", "2d", "1/3", "2/3", 0.5], ["In", "3g", 0.7186, 0, 0.5]]}}, "notes_on_the_results": {"notes": ["No lower state came from starting with parallel or opposed spins."]}, "run_times": {"relaxation_and_ground_state": ["The learned potential PET-MAD, first guess at the structure, which DFT may not use (9 atoms): 12 s on 4 vCPUs (AMD EPYC).", "Our DFT code, r²SCAN single point, 8 runs: from 10 s (9 atoms, 360 k-points, light settings) to 33 s (18 atoms, 5×5×5 k-mesh, spin-polarised, light settings) on 4 vCPUs (AMD EPYC), summing to 2.4 min.", "Our DFT code, r²SCAN single point, 2 runs (18 atoms, 180 k-points, spin-polarised, light settings): 22 to 24 s each on 16 vCPUs (AMD EPYC).", "Our DFT code, r²SCAN relaxation, 2 runs (9 atoms): 33 s (275 k-points, 6 steps) and 43 s (300 k-points, 10 steps) on 4 vCPUs (AMD EPYC).", "Our DFT code, r²SCAN single point with band energies (9 atoms, 324 k-points, bands at 140 k-points): 11 s on 16 vCPUs (AMD EPYC).", "Our DFT code, r²SCAN single point with density of states (9 atoms, 144 k-points, 1,152-point k-mesh for the density of states): 23 s on 4 vCPUs (AMD EPYC).", "Our DFT code, r²SCAN+SOC single point with density of states (9 atoms, 144 k-points, 1,152-point k-mesh for the density of states): 21 s on 16 vCPUs (AMD EPYC).", "Together these used 38 vCPU-minutes."]}}